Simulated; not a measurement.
{"reaction": "LuBr3 → LuBr2 + Br", "what": "Loss of Br from lutetium tribromide as a radical, in the gas", "about": "Each species is calculated as one uncharged molecule in vacuum, in its lowest form found, whatever its form in a real solid, liquid or vapour. Molecules are chosen to fill series, and some have never been made.", "series": ["Loss of Br from MBr3 as a radical, in the gas", "Loss of X from LuX3 as a radical, in the gas"], "method": {"program": "The DFT code, in Gaussian basis sets, with all electrons and scalar relativity (X2C).", "structures": "Shapes, conformers and spins were searched with the learned potential OrbMol-v2. The lowest few of each spin were then relaxed in PBE0-D3(BJ), which also gave the harmonic vibrations. That used x2c-TZVPPall on C and H, and the energies' basis on other atoms.", "energies": "Single points on those structures, each with a search for lower electronic states, in x2c-TZVPPall (quadruple zeta from K on) with added diffuse functions, and with no counterpoise correction. Open shells are unrestricted, and so is a singlet where that lowers it. Each species has the spin that is lowest in ωB97M-V, which is the main method. ωB97M(2) is a double hybrid. Its second-order term can fail badly for a partly filled d shell, above all in the first row.", "CCSD(T)": "On restricted Hartree–Fock orbitals, in x2c-TZVPPall, plus MP2's change on going to x2c-QZVPPall with added diffuse functions. Hf to Hg instead have cc-pwCVTZ-PP and cc-pwCVQZ-PP, with core potentials. The valence is correlated, with any shells just under it, and the rest is frozen. It isn't extrapolated to a complete basis.", "thermal_terms": "An ideal gas at 1 bar, of rigid rotors with PBE0-D3(BJ)'s unscaled harmonic vibrations. The entropy of modes under about 100 cm⁻¹ is damped by Grimme's formula. Only one conformer counts, so entropies and free energies of floppy molecules are rough. All the methods share these terms, and the spin–orbit shift.", "charges_and_bond_orders": "Intrinsic charges and spin populations come from the DFT code's own form of intrinsic atomic orbitals, and bond orders are Wiberg–Mayer indices in similar orbitals.", "spin_orbit_coupling": "Its shift is that of self-consistent two-component PBE0, in a triple-zeta basis with spin–orbit core potentials on heavy atoms. A light degenerate radical has its first-order lowering instead, and a free F, Cl or Br atom has its hydride's shift plus that lowering (an atom's from the DFT code's built-in PBE atom)."}, "check_against_measurements": "This reaction counts as unchecked, as the check had too few cases like it. On 30 measured transition metals' bond enthalpies (nearly all to F, Cl or methyl, and none of them to Zr or Hf), ωB97M-V is off by a mean of 18 kJ/mol (4.8%), and passes the marks that were set beforehand.", "check_of_the_search": "Of 139 random reactions that were searched again, with 2.5 times the effort and other random starts, 0 of 263 species and 2 of 32 saddles came out over 4 kJ/mol lower. The largest fall in a barrier was 41 kJ/mol (13%). The reaction enthalpies moved by a mean of 0.1 kJ/mol (0.04%). That leaves out 1 whose repeat hadn't ended.", "products_less_reactants": {"enthalpy_at_298_K_kJ_per_mol": {"ωB97M-V": 437.1, "PBE0-D3(BJ)": 435.5, "r²SCAN-D4": 446.7, "ωB97M(2)": 432.0, "CCSD(T)": 438.9}, "agreement": "The 5 values agree on its sign. They span 15 kJ/mol, or 3% of ωB97M-V's.", "its_parts_kJ_per_mol": {"ωB97M-V electronic energy": 454.1, "spin–orbit shift": -15.4, "PBE0-D3(BJ) zero-point energy": -2.1, "heating to 298 K": 0.5}, "PBE0-D3(BJ)_entropy_at_298_K_J_per_mol_K": 138, "ωB97M-V_Gibbs_energy_at_1_bar_kJ_per_mol": {"298 K": 396, "500 K": 366, "700 K": 336}, "D3(BJ)_dispersion's_part_of_PBE0's_value_kJ_per_mol": 6.3}, "the_broken_bond_in_PBE0-D3(BJ)": {"ligand": "Br", "distances_Å": {"Lu–Br": 2.537}, "bond_order": 1.03, "relaxed_force_constant_N_per_m": 177, "ligand's_intrinsic_charge_e": -0.37, "ligand's_Bader_charge_e": -0.68, "electronic_energy_to_part_the_unrelaxed_fragments_kJ_per_mol": 452, "their_relaxation_afterwards_kJ_per_mol": {"the rest": -1, "the ligand": 0}}, "ceilings_on_the_rate": {"method": "A rough ceiling, as no path was searched: the equilibrium constant, times the rate at which the two products would rejoin if every collision of hard spheres 5 Å across did so, and at most kT/h. A barrier to rejoining, a change of spin or the need to line up makes the real rate lower, perhaps by powers of ten. It's the forward rate alone, in the high-pressure limit, so a small molecule at a reactor's pressure can be far slower, and a surface far faster. The rates aren't checked against measurements, and an error of 10 kJ/mol changes one 8-fold at 300 °C. The methods share their entropies, whose error can be tenfold too, and isn't in the spread.", "200 °C": {"log10_of_the_rate_per_s": {"ωB97M-V": -31.2, "PBE0-D3(BJ)": -31.0, "r²SCAN-D4": -32.2, "ωB97M(2)": -30.6, "CCSD(T)": -31.4}, "spread_across_methods_in_powers_of_ten": 1.6, "in_ωB97M-V": {"set_by": "the products' parting", "ΔH_kJ_per_mol": 436, "log10_of_the_prefactor_of_exp(−ΔH/RT)_per_s": 17.0}}, "300 °C": {"log10_of_the_rate_per_s": {"ωB97M-V": -22.7, "PBE0-D3(BJ)": -22.6, "r²SCAN-D4": -23.6, "ωB97M(2)": -22.3, "CCSD(T)": -22.9}, "spread_across_methods_in_powers_of_ten": 1.3, "in_ωB97M-V": {"set_by": "the products' parting", "ΔH_kJ_per_mol": 436, "log10_of_the_prefactor_of_exp(−ΔH/RT)_per_s": 17.0}}, "400 °C": {"log10_of_the_rate_per_s": {"ωB97M-V": -16.8, "PBE0-D3(BJ)": -16.7, "r²SCAN-D4": -17.5, "ωB97M(2)": -16.4, "CCSD(T)": -16.9}, "spread_across_methods_in_powers_of_ten": 1.1, "in_ωB97M-V": {"set_by": "the products' parting", "ΔH_kJ_per_mol": 436, "log10_of_the_prefactor_of_exp(−ΔH/RT)_per_s": 17.0}}}, "species": [{"species": "LuBr3", "name": "lutetium tribromide", "formula": "Br3Lu", "spin": "singlet", "starts_relaxed": {"by the learned potential": 16, "by DFT, until clearly higher": 3}, "in_PBE0-D3(BJ)": {"bonds_to_the_centre": [{"ligand": "Br", "count": 3, "distances_Å": {"Lu–Br": 2.537}, "bond_order": 1.03, "relaxed_force_constant_N_per_m": 177, "ligand's_intrinsic_charge_e": -0.37}], "angles_degrees": {"Br–Lu–Br": [120]}, "centre's_charge_e": {"intrinsic": 1.11, "Bader": 2.05}, "dipole_moment_D": 0.0, "highest_filled_level_eV": -8.47, "orbital_gap_eV": 5.58, "zero_point_energy_kJ_per_mol": 5.0, "entropy_at_298_K_J_per_mol_K": 374, "strongest_harmonic_infrared_bands_[cm⁻¹,km/mol]": [[252, 104]], "atoms_Å": "Lu 0.000 0.000 0.000; Br 1.217 -1.488 -1.655; Br 0.039 2.519 -0.294; Br -1.257 -1.033 1.948"}}, {"species": "LuBr2", "name": "lutetium dibromide", "formula": "Br2Lu", "spin": "doublet", "⟨S²⟩_in_ωB97M-V": 0.751, "starts_relaxed": {"by the learned potential": 8, "by DFT, until clearly higher": 3}, "in_PBE0-D3(BJ)": {"bonds_to_the_centre": [{"ligand": "Br", "count": 2, "distances_Å": {"Lu–Br": 2.536}, "bond_order": 1.04, "relaxed_force_constant_N_per_m": 169, "ligand's_intrinsic_charge_e": -0.38}], "angles_degrees": {"Br–Lu–Br": [131]}, "centre's_charge_e": {"intrinsic": 0.77, "Bader": 1.42}, "centre's_intrinsic_spin_population": 0.97, "dipole_moment_D": 2.38, "highest_filled_level_eV": -5.4, "orbital_gap_eV": 2.55, "zero_point_energy_kJ_per_mol": 2.9, "entropy_at_298_K_J_per_mol_K": 338, "strongest_harmonic_infrared_bands_[cm⁻¹,km/mol]": [[214, 5], [244, 50]], "atoms_Å": "Lu 0.000 0.000 0.000; Br 2.420 0.727 0.214; Br -1.938 0.996 -1.297"}}, {"species": "Br", "name": "bromine atom", "formula": "Br", "smiles": "[Br]", "spin": "doublet", "⟨S²⟩_in_ωB97M-V": 0.752}], "run_times": ["search over shapes, conformers and spins, with the learned potential OrbMol-v2, 2 runs (3 to 4 atoms): 11 s each on 4 vCPUs (AMD EPYC, Intel Xeon).", "PBE0-D3(BJ) relaxations and vibrations, in the DFT code, 3 runs (1 to 4 atoms): 7 to 835 s each on 4 vCPUs (AMD EPYC, Intel Xeon).", "single points in four functionals, with PBE0's charges and bond orders, in the DFT code, 3 runs (1 to 4 atoms): 12 to 201 s each on 4 vCPUs (AMD EPYC, Intel Xeon).", "PBE0 single points without and with spin–orbit coupling, in the DFT code, 3 runs (2 to 4 atoms): 3 to 145 s each on 4 vCPUs (AMD EPYC).", "CCSD(T) in a triple-zeta basis, and MP2 in a quadruple-zeta one, in the DFT code (4 atoms): 68 s on 16 vCPUs (AMD EPYC).", "CCSD(T) in a triple-zeta basis, and MP2 in a quadruple-zeta one, in the DFT code (3 atoms): 133 s on 8 vCPUs (AMD EPYC).", "CCSD(T) in a triple-zeta basis, and MP2 in a quadruple-zeta one, in the DFT code (1 atoms): 4 s on 4 vCPUs (AMD EPYC).", "PBE0-D3(BJ) single points of the two unrelaxed fragments, in the DFT code (3 atoms): 25 s on 4 vCPUs (AMD EPYC)."]}